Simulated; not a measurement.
{"formula": "LaCo12B6", "space_group": "R-3m", "property": "electric field gradients and quadrupole couplings", "method": {"name": "r²SCAN", "program": "dft", "known_error": "In our tests on 74 crystals, none a known magnet or with a U, 83 quadrupole couplings lay typically 10% from the measured ones, but small ones can be far off, and in four salts with nearly degenerate d orbitals Fe's Mössbauer splittings were mostly 1.6 to 3 times too large."}, "notes": ["The gradients are for atoms at rest. Vzz is the tensor's principal value of largest size. A coupling is the size of eQVzz/h, for the isotope's tabulated quadrupole moment Q (Stone, IAEA, INDC(NDS)-0833, 2021). A site's number counts its element's sites in the structure's order.", "The gradients are those of the magnetic state, whose order, uneven filling of the orbitals or slight distortion can give a site a gradient or an asymmetry that the structure's symmetry forbids. Where it makes a site's atoms differ, the largest is given. An NQR line leaves out the hyperfine field of that order, which would split it.", "The remaining notes are on the crystal's structure and ground state.", "r²SCAN can give a metal moments that are too large, or that the real one lacks, and can choose the wrong order."], "caution": "Some of these results are doubtful; see the notes after them.", "structure": {"cell": {"a": 9.422, "c": 7.408}, "sites": [["La", "3a", 0, 0, 0], ["Co", "18g", 0.3659, 0, 0.5], ["Co", "18h", 0.092, 0.908, 0.3707], ["B", "18h", 0.1468, 0.8532, 0.6245]], "relaxed_in": "r²SCAN", "starting_structure": "a calculated one from the Materials Project"}, "values": {"sites": {"La": {"Vzz_1e21_V_per_m2": 3.16, "asymmetry": 0.0, "isotope": "139La", "quadrupole_coupling_size_MHz": 15.8, "highest_NQR_line_MHz": 3.38}, "Co1": {"Vzz_1e21_V_per_m2": 2.18, "asymmetry": 0.98, "isotope": "59Co", "quadrupole_coupling_size_MHz": 22.1, "highest_NQR_line_MHz": 4.25}, "Co2": {"Vzz_1e21_V_per_m2": -3.37, "asymmetry": 0.65, "isotope": "59Co", "quadrupole_coupling_size_MHz": 34.2, "highest_NQR_line_MHz": 7.02}, "B": {"Vzz_1e21_V_per_m2": 0.66, "asymmetry": 0.61, "Vzz_axis": "at 84° to its shortest bond (to Co)", "isotope": "11B", "quadrupole_coupling_size_MHz": 0.651, "highest_NQR_line_MHz": 0.345}}}, "ground_state": {"method": "r²SCAN", "program": "dft", "energy_above_hull_meV_per_atom": 0, "magnetic_order": "ferromagnetic"}, "notes_on_the_results": {"notes": ["By Löwdin's projections, B's p orbital along the axis of Vzz holds 0.90 electrons, and the two across it 0.96 each on average. These counts move charge from anions to cations, so they compare only between sites with like neighbours, and to about 0.03 electron. In our tests an imbalance of under 0.2 electron followed the gradient poorly.", "At La, Co1 and Co2, a coarser mesh of k-points may change the gradient by up to a quarter, or by 0.04 × 10²¹ V/m² where it is small.", "Where the asymmetry is near 1, Vzz's sign and axis say little."]}, "run_times": {"this_property": ["r²SCAN single point with electric field gradients, 2 runs (19 atoms, spin-polarised): 43 s (540 k-points) and 94 s (11×11×11 k-mesh) on 16 vCPUs (AMD EPYC).", "r²SCAN single point (19 atoms, 1,024 k-points, spin-polarised): 83 s on 16 vCPUs (AMD EPYC).", "Together these used 59 vCPU-minutes."]}}